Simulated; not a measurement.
{"formula": "CuAlP2Se6", "space_group": "R3", "property": "orbital make-up of the electronic states", "method": {"name": "r²SCAN+rVV10, with Löwdin's projections of the states", "program": "our DFT code", "known_error": "In our tests on 61 crystals, our DFT code and VASP agreed within 0.05 eV on a centre and 1 point on a share nine times in ten, but another choice of orbitals often changes a share by 10 to 60% of itself, and typically moves a centre by 0.1 eV, or by 0.3 for an early metal's d and 0.7 for a metal's p."}, "notes": ["Our DFT code projects the states on free atoms' orbitals, made orthogonal by Löwdin's method, and our own script averages over energy, so counts and shares are approximate.", "A shell's centre is the mean energy of the middle 80% of its filled states, over all its element's atoms, and its marks are the means around their 10% and 90% points. Its count includes its share of the bonds, so a formally empty shell has one too.", "Energies are from the valence-band top, and states are counted down to −12 eV, or −17 for Al 3p, P 3p and Se 4p. A shell may have gaps between its marks, so its centre is a mean and needn't be a level. Weight in a distant band can pull a mark far out, and the centre too.", "The shares of the highest filled and the lowest empty state are means over any states that are degenerate with them. Those within 0.3 eV can differ, since a flatter band nearby can outweigh that state.", "These states are calculated without spin–orbit coupling, which would split Se 4p.", "The remaining notes are on the crystal's structure and ground state.", "r²SCAN+rVV10 puts Cu's and Ag's filled d levels too high, so such a compound's gap is typically 0.6 to 1.1 eV too narrow, and can close."], "caution": "Some of these results are doubtful; see the notes after them.", "values": {"filled_shells": {"Cu 3d": {"electrons_per_atom": 9.8, "centre_eV": -1.45, "lower_mark_eV": -2.9, "upper_mark_eV": -0.6}, "Al 3p": {"electrons_per_atom": 1.8, "centre_eV": null, "lower_mark_eV": null, "upper_mark_eV": -1.7}, "P 3p": {"electrons_per_atom": 3.0, "centre_eV": null, "lower_mark_eV": null, "upper_mark_eV": -2.3}, "Se 4p": {"electrons_per_atom": 4.4, "centre_eV": -2.75, "lower_mark_eV": -6.3, "upper_mark_eV": -0.5}}, "shares_within_0.3_eV_of_the_valence_band_top_percent": {"Se 4p": 72, "Cu 3d": 22, "P 3p": 2, "the rest": 4}, "shares_within_0.3_eV_of_the_conduction_band_bottom_percent": {"Se 4p": 35, "P 3p": 8, "Al 3p": 2, "Cu 3d": 1, "the rest": 53}, "shares_of_the_highest_filled_state_percent": {"Se 4p": 78, "Cu 3d": 18, "P 3p": 1, "the rest": 3}, "shares_of_the_lowest_empty_state_percent": {"Se 4p": 30, "P 3p": 9, "Al 3p": 2, "Cu 3d": 1, "the rest": 59}}, "structure": {"cell": {"a": 6.299, "c": 20.07}, "sites": [["Cu", "3a", 0, 0, 0], ["Al", "3a", 0, 0, 0.4033], ["P", "3a", 0, 0, 0.6747], ["P", "3a", 0, 0, 0.7848], ["Se", "9b", 0.0105, 0.3477, 0.1454], ["Se", "9b", 0.0252, 0.6497, 0.9774]], "relaxed_in": "r²SCAN+rVV10", "starting_structure": "a calculated one from the Materials Project"}, "ground_state": {"method": "r²SCAN+rVV10", "program": "our DFT code", "energy_above_hull_meV_per_atom": 0, "magnetic_order": "none"}, "notes_on_the_results": {"notes": ["Part of Al 3p lies far down, among the s bands, which pull its lower mark down to −14.3 eV, and can pull its centre too, which comes out at −6.37 eV, so neither is given as a value.", "Part of P 3p lies far down, among the s bands, which pull its lower mark down to −13.4 eV, and can pull its centre too, which comes out at −6.45 eV, so neither is given as a value.", "The rest of the states lies in shells that aren't named, such as most elements' outer s, or in no orbital, as between the atoms. At the conduction-band bottom it is so large that the named shells are a poor description. Most metals' empty p shells aren't projected on, so their neighbours' counts and shares take in part of that weight.", "The remaining notes are on the crystal's structure and ground state.", "The crystal's relaxation moved far from the starting structure."]}, "run_times": {"this_property": ["Our DFT code, r²SCAN+rVV10 single point with density of states (10 atoms, 5×5×5 k-mesh, 11×11×11 k-mesh for the density of states): 44 s on 16 vCPUs (AMD EPYC)."]}}